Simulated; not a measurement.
{"formula": "V8N", "space_group": "P4_2/mnm", "property": "shifts of the vibrations at Γ with pressure", "method": {"name": "harmonic modes at Γ, from force constants by perturbation theory in r²SCAN, in cells with 2% less and more volume, with the shape and atoms relaxed", "program": "The DFT code, with our own scripts for the modes and their slopes", "known_error": "In our only test on a metal, Sb, the slope was nearly twice the measured one, while in 14 insulators without moments, half of 62 measured slopes, all under 10 cm⁻¹ per GPa, were met within 0.4."}, "notes": ["A Grüneisen parameter is −d ln ν/d ln V, and a slope is that times the frequency over the bulk modulus, both at zero pressure and 0 K.", "In our tests, two codes' Grüneisen parameters differed by up to 0.15 for lines above 170 cm⁻¹, and mostly by up to 0.4 for those from 90 to 150, and none under 90 was compared. For a line near 90 cm⁻¹ that pressure softens fast, they were −5.9 and −4.4.", "In our tests on 20 non-magnetic metals in r²SCAN, 1.5 times the k-points along each axis changed the highest line's Grüneisen parameter by 3% or less in 18, and by 10 and 14% in the other two.", "The k-points can move a metal's low modes far: in our tests a denser mesh raised one by half in one metal, and made a large imaginary one real in another."], "caution": "Some of these results are doubtful; see the notes after them.", "structure": {"cell": {"a": 8.678, "c": 2.959}, "sites": [["V", "4f", 0.1569, 0.1569, 0], ["V", "4f", 0.3877, 0.3877, 0], ["V", "8i", 0.1149, 0.6268, 0], ["N", "2a", 0, 0, 0]], "relaxed_in": "r²SCAN", "starting_structure": "a calculated one from the Materials Project"}, "values": {"highest_mode_slope_cm-1_per_GPa": 4.2, "highest_mode_gruneisen_parameter": 1.26, "least_gruneisen_parameter_of_modes_from_50_cm-1": 0.75, "modes": [{"frequency_cm-1": 108, "symmetry": "B1u", "allowed_in": "neither Raman nor infrared", "gruneisen_parameter": 1.0, "slope_cm-1_per_GPa": 0.5, "kinetic_energy_and_motion": "V 94%"}, {"frequency_cm-1": 116, "symmetry": "B1g", "allowed_in": "Raman", "gruneisen_parameter": 1.3, "slope_cm-1_per_GPa": 0.7, "kinetic_energy_and_motion": "V 100%"}, {"frequency_cm-1": 131, "symmetry": "Eu", "allowed_in": "infrared", "gruneisen_parameter": 1.3, "slope_cm-1_per_GPa": 0.8, "kinetic_energy_and_motion": "V 97%"}, {"frequency_cm-1": 142, "symmetry": "A1u", "allowed_in": "neither Raman nor infrared", "gruneisen_parameter": 1.0, "slope_cm-1_per_GPa": 0.6, "kinetic_energy_and_motion": "V 100%"}, {"frequency_cm-1": 144, "symmetry": "Eg", "allowed_in": "Raman", "gruneisen_parameter": 0.8, "slope_cm-1_per_GPa": 0.6, "kinetic_energy_and_motion": "V 100%"}, {"frequency_cm-1": 164, "symmetry": "A2g", "allowed_in": "neither Raman nor infrared", "gruneisen_parameter": 1.2, "slope_cm-1_per_GPa": 0.9, "kinetic_energy_and_motion": "V 100%"}, {"frequency_cm-1": 178, "symmetry": "A2u", "allowed_in": "infrared", "gruneisen_parameter": 1.45, "slope_cm-1_per_GPa": 1.2, "kinetic_energy_and_motion": "V 97%"}, {"frequency_cm-1": 179, "symmetry": "A1g", "allowed_in": "Raman", "gruneisen_parameter": 0.94, "slope_cm-1_per_GPa": 0.8, "kinetic_energy_and_motion": "V 100%"}, {"frequency_cm-1": 179, "symmetry": "Eu", "allowed_in": "infrared", "gruneisen_parameter": 1.54, "slope_cm-1_per_GPa": 1.3, "kinetic_energy_and_motion": "V 97%"}, {"frequency_cm-1": 189, "symmetry": "B1u", "allowed_in": "neither Raman nor infrared", "gruneisen_parameter": 0.94, "slope_cm-1_per_GPa": 0.8, "kinetic_energy_and_motion": "V 97%"}, {"frequency_cm-1": 190, "symmetry": "A2g", "allowed_in": "neither Raman nor infrared", "gruneisen_parameter": 1.04, "slope_cm-1_per_GPa": 0.9, "kinetic_energy_and_motion": "V 100%"}, {"frequency_cm-1": 190, "symmetry": "B1g", "allowed_in": "Raman", "gruneisen_parameter": 0.75, "slope_cm-1_per_GPa": 0.7, "kinetic_energy_and_motion": "V 100%"}, {"frequency_cm-1": 193, "symmetry": "Eu", "allowed_in": "infrared", "gruneisen_parameter": 1.2, "slope_cm-1_per_GPa": 1.1, "kinetic_energy_and_motion": "V 97%"}, {"frequency_cm-1": 203, "symmetry": "Eg", "allowed_in": "Raman", "gruneisen_parameter": 1.7, "slope_cm-1_per_GPa": 1.6, "kinetic_energy_and_motion": "V 100%"}, {"frequency_cm-1": 215, "symmetry": "B2g", "allowed_in": "Raman", "gruneisen_parameter": 1.76, "slope_cm-1_per_GPa": 1.8, "kinetic_energy_and_motion": "V 100%"}, {"frequency_cm-1": 223, "symmetry": "B1g", "allowed_in": "Raman", "gruneisen_parameter": 1.72, "slope_cm-1_per_GPa": 1.8, "kinetic_energy_and_motion": "V 100%"}, {"frequency_cm-1": 225, "symmetry": "A2g", "allowed_in": "neither Raman nor infrared", "gruneisen_parameter": 1.72, "slope_cm-1_per_GPa": 1.8, "kinetic_energy_and_motion": "V 100%"}, {"frequency_cm-1": 238, "symmetry": "Eu", "allowed_in": "infrared", "gruneisen_parameter": 1.8, "slope_cm-1_per_GPa": 2.0, "kinetic_energy_and_motion": "V 99%"}, {"frequency_cm-1": 240, "symmetry": "Eu", "allowed_in": "infrared", "gruneisen_parameter": 1.26, "slope_cm-1_per_GPa": 1.4, "kinetic_energy_and_motion": "V 94%"}, {"frequency_cm-1": 242, "symmetry": "Eg", "allowed_in": "Raman", "gruneisen_parameter": 1.47, "slope_cm-1_per_GPa": 1.6, "kinetic_energy_and_motion": "V 100%"}, {"frequency_cm-1": 245, "symmetry": "A1g", "allowed_in": "Raman", "gruneisen_parameter": 1.66, "slope_cm-1_per_GPa": 1.9, "kinetic_energy_and_motion": "V 100%"}, {"frequency_cm-1": 249, "symmetry": "B2g", "allowed_in": "Raman", "gruneisen_parameter": 1.53, "slope_cm-1_per_GPa": 1.8, "kinetic_energy_and_motion": "V 100%"}, {"frequency_cm-1": 262, "symmetry": "A2u", "allowed_in": "infrared", "gruneisen_parameter": 0.77, "slope_cm-1_per_GPa": 0.9, "kinetic_energy_and_motion": "V 97%"}, {"frequency_cm-1": 275, "symmetry": "B2u", "allowed_in": "neither Raman nor infrared", "gruneisen_parameter": 1.21, "slope_cm-1_per_GPa": 1.6, "kinetic_energy_and_motion": "V 100%"}, {"frequency_cm-1": 276, "symmetry": "A1g", "allowed_in": "Raman", "gruneisen_parameter": 1.86, "slope_cm-1_per_GPa": 2.4, "kinetic_energy_and_motion": "V 100%"}, {"frequency_cm-1": 280, "symmetry": "Eg", "allowed_in": "Raman", "gruneisen_parameter": 0.98, "slope_cm-1_per_GPa": 1.3, "kinetic_energy_and_motion": "V 100%"}, {"frequency_cm-1": 282, "symmetry": "B1g", "allowed_in": "Raman", "gruneisen_parameter": 1.81, "slope_cm-1_per_GPa": 2.4, "kinetic_energy_and_motion": "V 100%"}, {"frequency_cm-1": 290, "symmetry": "Eu", "allowed_in": "infrared", "gruneisen_parameter": 1.58, "slope_cm-1_per_GPa": 2.1, "kinetic_energy_and_motion": "V 97%"}, {"frequency_cm-1": 292, "symmetry": "B2g", "allowed_in": "Raman", "gruneisen_parameter": 2.0, "slope_cm-1_per_GPa": 2.7, "kinetic_energy_and_motion": "V 100%"}, {"frequency_cm-1": 304, "symmetry": "B1u", "allowed_in": "neither Raman nor infrared", "gruneisen_parameter": 1.31, "slope_cm-1_per_GPa": 1.9, "kinetic_energy_and_motion": "V 99%"}, {"frequency_cm-1": 306, "symmetry": "Eu", "allowed_in": "infrared", "gruneisen_parameter": 1.43, "slope_cm-1_per_GPa": 2.0, "kinetic_energy_and_motion": "V 99%"}, {"frequency_cm-1": 308, "symmetry": "A2g", "allowed_in": "neither Raman nor infrared", "gruneisen_parameter": 1.7, "slope_cm-1_per_GPa": 2.4, "kinetic_energy_and_motion": "V 100%"}, {"frequency_cm-1": 351, "symmetry": "B2g", "allowed_in": "Raman", "gruneisen_parameter": 1.29, "slope_cm-1_per_GPa": 2.1, "kinetic_energy_and_motion": "V 100%"}, {"frequency_cm-1": 376, "symmetry": "A1g", "allowed_in": "Raman", "gruneisen_parameter": 1.5, "slope_cm-1_per_GPa": 2.6, "kinetic_energy_and_motion": "V 100%"}, {"frequency_cm-1": 549, "symmetry": "Eu", "allowed_in": "infrared", "gruneisen_parameter": 1.45, "slope_cm-1_per_GPa": 3.7, "kinetic_energy_and_motion": "N 91%; stretches V–N"}, {"frequency_cm-1": 578, "symmetry": "B1u", "allowed_in": "neither Raman nor infrared", "gruneisen_parameter": 1.52, "slope_cm-1_per_GPa": 4.1, "kinetic_energy_and_motion": "N 90%; stretches V–N"}, {"frequency_cm-1": 584, "symmetry": "A2u", "allowed_in": "infrared", "gruneisen_parameter": 1.52, "slope_cm-1_per_GPa": 4.1, "kinetic_energy_and_motion": "N 90%; stretches V–N"}, {"frequency_cm-1": 721, "symmetry": "Eu", "allowed_in": "infrared", "gruneisen_parameter": 1.26, "slope_cm-1_per_GPa": 4.2, "kinetic_energy_and_motion": "N 86%; stretches V–N"}], "bulk_modulus_GPa": 215, "percent_change_of_axes_for_1_percent_of_volume": {"a": 0.34, "c": 0.32}}, "ground_state": {"method": "r²SCAN", "program": "dft", "energy_above_hull_meV_per_atom": 0, "magnetic_order": "none"}, "notes_on_the_results": {"notes": ["If it's really a metal, free electrons largely hide the infrared lines.", "A separate calculation of its harmonic spectrum, by frozen waves, found no imaginary mode at its own wavevectors."]}, "run_times": {"this_property": ["r²SCAN relaxation in a fixed cell, 7 runs (18 atoms, 384 k-points): from 17 s (2 steps) to 31 s (4 steps) on 16 vCPUs (AMD EPYC), summing to 2.6 min.", "r²SCAN DFPT Γ-point phonons with their ground state, 3 runs (18 atoms, 384 k-points): 35 to 38 min each on 16 vCPUs, summing to 1.8 h.", "Together these used 30 vCPU-hours."]}}